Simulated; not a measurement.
{"conductor": "Au (fcc)", "boundary": "Σ37 (610)[001] symmetric tilt boundary", "disorientation_deg": 18.9, "series": ["The resistance of grain boundaries in Au (fcc): symmetric tilt about [001]", "The resistance of the Σ37 (610)[001] symmetric tilt boundary in cubic conductors"], "method": "Landauer transmission at zero bias between two semi-infinite perfect crystals, from plane-wave PAW DFT in our DFT code, in r²SCAN, PBEsol, LAK (the meta-GGA of Lebeda, Aschebrock and Kümmel) and PBEsol+SOC (with spin–orbit coupling), all on one structure. The junction's potential comes from a slab of 323 atoms, with about 15 Å or more of each crystal, k-points that span 38 Å or more, a Gaussian smearing of 0.1 eV and no search for lower electronic states. Each crystal's potential comes from a bulk run of its own. The plane waves fade out smoothly around 420 eV in r²SCAN, 330 eV in PBEsol, 570 eV in LAK and 330 eV in PBEsol+SOC. The conductance per area, G, is averaged over the electrons' energies at 300 K, with the atoms at rest, and is summed over 820 inequivalent k-points in r²SCAN, which the program refined. With G₁ and G₂ the perfect crystals' ballistic conductances, the specific resistance is 1/G − (1/G₁ + 1/G₂)/2, a formula that takes the arriving electrons' directions to be randomised. 1 fΩ m² is 10⁻¹⁵ Ω m². In r²SCAN, PBEsol, LAK and PBEsol+SOC we left out the program's second self-consistent run, at 300 K and on refined k-points.", "structure_found_by": "The clean boundary is flat, ordered and at 0 K. 2,859 trials on interatomic potentials, ranked by the learned potential PET-MAD, proposed its forms. r²SCAN relaxed the best in a periodic bicrystal, whose boundaries are about 13 Å apart, and this is the lowest that ended soundly, or the simplest that ties with it. It was then set between two perfect crystals at r²SCAN's lattice, which were held at the offset of that bicrystal's grains, and r²SCAN relaxed the 25 Å between them again, in a slab with about 7 Å or more of each.", "tests": "On 15 ordered grain boundaries in 11 conductors, 25 Å of each crystal in the slab changed the resistance by at most 0.5%. Relaxing a region about 10 Å thicker around each of those boundaries changed its resistance by at most 2%. As a second code, SIESTA with TBtrans repeated 200 of our smaller ordered boundaries in PBEsol, on the same structures and by the same formula. Of those, 95 had a guest, and 183 were drawn at random. It gave no result on 2 more. Our DFT code's whole resistance differed from SIESTA's by a median 1.3%, and by at most 20%.", "lab_check": "This method missed its lab check. As a share of what measured polycrystals show for each boundary crossed, which is itself uncertain by up to twofold, the median resistance of clean coincidence boundaries was about 90% in Al, 20% in Cu and 20% in Ni. Against less certain measurements it was about 50% in Au and 80% in Mo. Aluminium's coherent twin resisted 9 times as much as in its one measurement, in each of two programs. Earlier studies by this method missed too, as real boundaries in bulk metals resisted more than the calculated ones.", "doubts": ["Some of these results are doubtful; see the notes after them."], "results": {"r²SCAN": {"specific_resistance_fOhm_m2": 0.183, "conductance_per_fOhm_m2": 0.7556, "perfect_crystal's_ballistic_conductance_per_fOhm_m2": 0.877, "percent_of_channels_reflected": 13.8, "program's_estimate_of_the_k_sum's_error_in_the_conductance_percent": 0.3}, "PBEsol": {"specific_resistance_fOhm_m2": 0.198, "conductance_per_fOhm_m2": 0.7467, "perfect_crystal's_ballistic_conductance_per_fOhm_m2": 0.876, "percent_of_channels_reflected": 14.8, "program's_estimate_of_the_k_sum's_error_in_the_conductance_percent": 0.4}, "LAK": {"specific_resistance_fOhm_m2": 0.169, "conductance_per_fOhm_m2": 0.7638, "perfect_crystal's_ballistic_conductance_per_fOhm_m2": 0.877, "percent_of_channels_reflected": 12.9, "program's_estimate_of_the_k_sum's_error_in_the_conductance_percent": 0.3}, "PBEsol+SOC": {"specific_resistance_fOhm_m2": 0.224, "conductance_per_fOhm_m2": 0.7324, "perfect_crystal's_ballistic_conductance_per_fOhm_m2": 0.876, "percent_of_channels_reflected": 16.4, "program's_estimate_of_the_k_sum's_error_in_the_conductance_percent": 0.4}}, "range_across_methods_as_percent_of_their_mean": 28.5, "resistivity_that_one_such_boundary_across_a_line_every_10_nm_would_add_uOhm_cm": {"r²SCAN": 1.83, "PBEsol": 1.98, "LAK": 1.69, "PBEsol+SOC": 2.24}, "copper_calculated_likewise": {"boundary": "Σ37 (610)[001] symmetric tilt boundary", "specific_resistance_fOhm_m2": {"r²SCAN": 0.0933, "PBEsol": 0.0928, "LAK": 0.0967}, "this_boundary's_over_that": {"r²SCAN": 2.0, "PBEsol": 2.1, "LAK": 1.7}}, "the_boundary": {"about": "In r²SCAN, for the clean boundary in the periodic bicrystal. A bond joins atoms within 3.52 Å. An atom is disturbed if its neighbours lie, as a root mean square, over a tenth of the shortest bond from their places in either grain.", "lattice_constants_A": [4.124, 4.124, 4.124], "energy_J_m2": 0.378, "excess_volume_A3_per_A2": 0.35, "repeat's_area_A2": 103.5, "the_boundary's_plane_is": "no mirror or glide plane", "disturbed_atoms_per_nm2": 34.8, "net_bonds_missing_per_nm2": 19.3, "shortest_distances_A": {"bicrystal": {"Au–Au": 2.73}, "bulk": {"Au–Au": 2.92}}}, "its_electrons": {"method": "r²SCAN", "percent_reflected_at_0.15_eV_below_the_Fermi_level_at_it_and_0.15_eV_above": [13, 14, 15], "least_and_most_Bader_charge_e": {"between_the_crystals": {"Au": [-0.03, 0.02]}, "in_the_lower_crystal": {"Au": 0.0}}}, "structure": {"repeat_in_the_plane_A": [[8.249, 0.0, 0.0], [-2.0622, 12.5441, 0.0]], "lower_crystal": {"fills_the_heights_below_A": 0.369, "vectors_A": [[-4.1245, 0.0, 0.0], [-2.0622, -12.5441, 0.0], [-2.0622, -2.0342, 0.339]], "atoms_A": [["Au", 7.241, 1.102, 6.641]]}, "atoms_between_A": [["Au", 1.053, 0.087, 0.536], ["Au", 5.178, 0.087, 0.537], ["Au", 5.177, 10.592, 0.877], ["Au", 1.054, 10.592, 0.877], ["Au", 3.116, 8.553, 1.219], ["Au", -1.008, 8.552, 1.22], ["Au", 1.053, 6.521, 1.56], ["Au", 5.18, 6.52, 1.561], ["Au", 7.241, 4.493, 1.894], ["Au", 3.116, 4.492, 1.894], ["Au", 5.179, 2.463, 2.235], ["Au", 1.052, 2.462, 2.235], ["Au", 3.115, 0.429, 2.564], ["Au", 7.239, 0.431, 2.566], ["Au", -1.01, 10.935, 2.897], ["Au", 3.115, 10.934, 2.902], ["Au", 5.178, 8.895, 3.248], ["Au", 1.054, 8.896, 3.25], ["Au", 3.116, 6.856, 3.595], ["Au", -1.009, 6.855, 3.608], ["Au", 1.049, 4.822, 3.943], ["Au", 5.183, 4.823, 3.945], ["Au", 7.241, 2.802, 4.275], ["Au", 3.114, 2.798, 4.269], ["Au", 5.175, 0.771, 4.599], ["Au", 1.055, 0.772, 4.599], ["Au", 1.052, 11.293, 4.932], ["Au", 5.178, 11.289, 4.931], ["Au", -1.009, 9.254, 5.265], ["Au", 3.117, 9.246, 5.273], ["Au", 5.175, 7.191, 5.619], ["Au", 1.06, 7.187, 5.622], ["Au", 3.113, 5.132, 5.967], ["Au", 7.249, 5.137, 6.003], ["Au", 1.055, 3.114, 6.342], ["Au", 5.174, 3.106, 6.329], ["Au", 7.247, 1.114, 6.643], ["Au", 3.107, 1.133, 6.658], ["Au", 3.116, 11.66, 6.96], ["Au", -1.012, 11.661, 6.968], ["Au", 1.057, 9.602, 7.273], ["Au", 5.174, 9.608, 7.281], ["Au", -1.003, 7.552, 7.596], ["Au", 3.115, 7.528, 7.635], ["Au", 5.135, 5.428, 7.969], ["Au", 1.113, 5.44, 8.008], ["Au", 7.243, 3.373, 8.414], ["Au", 3.111, 3.407, 8.474], ["Au", 5.158, 1.44, 8.746], ["Au", 1.075, 1.472, 8.79], ["Au", 1.045, 12.023, 9.005], ["Au", 5.184, 12.054, 9.031], ["Au", -1.016, 9.978, 9.265], ["Au", 3.121, 10.003, 9.263], ["Au", 5.168, 7.834, 9.57], ["Au", 1.069, 7.838, 9.599], ["Au", 7.255, 5.756, 9.832], ["Au", 3.119, 5.743, 10.089], ["Au", 5.191, 3.652, 10.477], ["Au", 1.051, 3.757, 10.536], ["Au", 7.258, 1.802, 10.983], ["Au", -0.942, 12.342, 11.054], ["Au", 3.039, 12.359, 11.053], ["Au", 3.088, 1.916, 11.227], ["Au", 5.181, 10.394, 11.295], ["Au", 1.038, 10.289, 11.322], ["Au", 3.123, 8.261, 11.453], ["Au", -1.014, 8.191, 11.454], ["Au", 5.449, 5.955, 11.934], ["Au", 0.01, 5.625, 12.359], ["Au", 2.845, 5.879, 12.919], ["Au", 4.434, 3.529, 13.279], ["Au", 1.031, 8.225, 13.28], ["Au", 1.022, 12.499, 13.284], ["Au", 5.167, 8.395, 13.318], ["Au", 3.178, 10.566, 13.326], ["Au", -1.087, 10.526, 13.34], ["Au", 1.626, 3.388, 13.347], ["Au", 5.792, 1.121, 13.363], ["Au", 0.295, 0.97, 13.382], ["Au", 7.148, 3.729, 14.117], ["Au", 5.163, 5.942, 14.727], ["Au", 0.936, 5.923, 14.918], ["Au", 3.091, 8.05, 15.137], ["Au", -1.039, 8.077, 15.154], ["Au", 1.036, 10.173, 15.321], ["Au", 3.074, 1.811, 15.365], ["Au", 5.149, 10.292, 15.376], ["Au", 2.961, 12.233, 15.616], ["Au", -0.915, 12.217, 15.648], ["Au", 7.194, 1.535, 15.861], ["Au", 5.102, 3.547, 16.173], ["Au", 1.012, 3.508, 16.222], ["Au", 3.096, 5.606, 16.696], ["Au", 7.129, 5.587, 16.725], ["Au", 5.138, 7.726, 17.067], ["Au", 1.021, 7.751, 17.097], ["Au", 3.088, 9.826, 17.373], ["Au", -1.05, 9.835, 17.395], ["Au", 5.13, 11.869, 17.683], ["Au", 1.024, 11.842, 17.701], ["Au", 5.108, 1.3, 17.943], ["Au", 1.029, 1.28, 17.968], ["Au", 3.071, 3.238, 18.218], ["Au", 7.185, 3.247, 18.302], ["Au", 1.004, 5.297, 18.653], ["Au", 5.115, 5.29, 18.699], ["Au", 3.079, 7.384, 19.052], ["Au", -1.056, 7.381, 19.045], ["Au", 5.135, 9.446, 19.388], ["Au", 1.016, 9.435, 19.407], ["Au", -1.051, 11.488, 19.737], ["Au", 3.075, 11.488, 19.729], ["Au", 3.072, 0.965, 20.039], ["Au", 7.193, 0.957, 20.061], ["Au", 5.119, 2.96, 20.36], ["Au", 1.017, 2.968, 20.35], ["Au", 7.197, 4.986, 20.693], ["Au", 3.059, 4.986, 20.688], ["Au", 1.009, 7.023, 21.048], ["Au", 5.134, 7.031, 21.055], ["Au", 3.075, 9.079, 21.412], ["Au", -1.053, 9.077, 21.406], ["Au", 5.133, 11.12, 21.754], ["Au", 1.011, 11.121, 21.755], ["Au", 1.011, 0.614, 22.094], ["Au", 5.129, 0.612, 22.094], ["Au", 3.068, 2.641, 22.414], ["Au", 7.194, 2.643, 22.412], ["Au", 5.13, 4.665, 22.74], ["Au", 1.006, 4.663, 22.742], ["Au", -1.054, 6.693, 23.085], ["Au", 3.069, 6.693, 23.086], ["Au", 1.008, 8.726, 23.431], ["Au", 5.134, 8.728, 23.433], ["Au", 3.071, 10.766, 23.777], ["Au", -1.053, 10.765, 23.776], ["Au", 7.195, 0.263, 24.121], ["Au", 3.07, 0.262, 24.123], ["Au", 1.007, 2.298, 24.455], ["Au", 5.133, 2.299, 24.455], ["Au", 3.071, 4.328, 24.785], ["Au", 7.194, 4.328, 24.784], ["Au", 5.133, 6.357, 25.122], ["Au", 1.008, 6.357, 25.124], ["Au", -1.053, 8.39, 25.465], ["Au", 3.07, 8.391, 25.465]], "upper_crystal": {"fills_the_heights_above_A": 25.637, "vectors_A": [[4.1245, 0.0, 0.0], [2.0622, 12.5441, 0.0], [2.0622, 2.0342, 0.339]], "atoms_A": [["Au", -1.054, 11.442, 19.704]]}}, "notes_on_the_results": {"doubts": ["Few or none of the search's random starts led straight to this form, so a lower one may well exist."]}, "run_times": ["r²SCAN relaxation between two leads, in our DFT code (231 atoms): 1,542 s on 32 vCPUs (AMD EPYC 9755).", "r²SCAN transmission in our DFT code (323 atoms): 1,104 s on one H100.", "PBEsol transmission in our DFT code (323 atoms): 933 s on one H100.", "LAK transmission in our DFT code (323 atoms): 1,580 s on one H100.", "transmission in our DFT code, with no result as it passed its time limit: 7,204 s on one H100.", "PBEsol+SOC transmission in our DFT code, in which at least one calculation stopped for want of memory: 9,251 s on 32 vCPUs (Intel Xeon).", "PBEsol+SOC transmission in our DFT code (323 atoms): 9,083 s on one H100."]}